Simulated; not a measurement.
{"series": "The ions of ZnH₂₋ₙ(NHMe)ₙ, in the gas", "what_changes": "the number of H ligands that NHMe replaces, n", "about": "These values are gathered from the members' own records, and the series may have further members that aren't given here. A pair of members is compared in the methods that have both. The methods disagree on it if two put it in opposite orders, each by more than any stated margin, and it's otherwise too close to tell if one is within that margin. Signs are counted likewise. A percentage is null where the mean size is within the margin. Agreement between methods doesn't show that they're right.", "quantities": [{"quantity": "the vertical ionisation energy, in eV", "methods_and_checks": ["Single points in PySCF, in a triple-zeta basis with diffuse functions (quadruple zeta for CCSD(T)), on ωB97X-D3(BJ) structures, with a shared spin–orbit shift and, unless the value is vertical, zero-point energy. A member may never have been made. The check that follows covers only the members that are marked as within it. On 58 measured vertical ionisation energies of main-group molecules (all closed-shell, and mostly halides, hydrides and organics), ωB97M-V is off by a mean of 0.14 eV (1.3%), which passes the limit of 3% that was set beforehand, as do its trends."], "members": [{"member": "ZnH2", "ωB97M-V": 10.88, "PBE0-D3(BJ)": 10.65, "r²SCAN-D4": 10.68, "B2GP-PLYP-D3(BJ)": 10.71, "CCSD(T)": 10.8}, {"member": "Zn(NHMe)2", "ωB97M-V": 8.2, "PBE0-D3(BJ)": 7.83, "r²SCAN-D4": 7.56, "B2GP-PLYP-D3(BJ)": 8.18, "CCSD(T)": 8.26}], "agreement": {"margin": 0.05, "all methods": {"on_each_member's_sign": {"agree": 2, "disagree": 0}, "on_each_pair's_order": {"agree": 1, "disagree": 0}}, "PBE0-D3(BJ) against ωB97M-V": {"on_each_member's_sign": {"agree": 2, "disagree": 0}, "on_each_pair's_order": {"agree": 1, "disagree": 0}, "mean_difference": -0.3, "mean_absolute_difference_as_percent_of_the_mean_size": 3.1, "mean_absolute_difference_in_changes_between_members_as_percent_of_their_mean_size": 5.2}, "r²SCAN-D4 against ωB97M-V": {"on_each_member's_sign": {"agree": 2, "disagree": 0}, "on_each_pair's_order": {"agree": 1, "disagree": 0}, "mean_difference": -0.42, "mean_absolute_difference_as_percent_of_the_mean_size": 4.4, "mean_absolute_difference_in_changes_between_members_as_percent_of_their_mean_size": 16.4}, "B2GP-PLYP-D3(BJ) against ωB97M-V": {"on_each_member's_sign": {"agree": 2, "disagree": 0}, "on_each_pair's_order": {"agree": 1, "disagree": 0}, "mean_difference": -0.095, "mean_absolute_difference_as_percent_of_the_mean_size": 1.0, "mean_absolute_difference_in_changes_between_members_as_percent_of_their_mean_size": 5.6}, "CCSD(T) against ωB97M-V": {"on_each_member's_sign": {"agree": 2, "disagree": 0}, "on_each_pair's_order": {"agree": 1, "disagree": 0}, "mean_difference": -0.01, "mean_absolute_difference_as_percent_of_the_mean_size": 0.7, "mean_absolute_difference_in_changes_between_members_as_percent_of_their_mean_size": 5.2}}}, {"quantity": "the adiabatic ionisation energy, in eV", "methods_and_checks": ["Single points in PySCF, in a triple-zeta basis with diffuse functions (quadruple zeta for CCSD(T)), on ωB97X-D3(BJ) structures, with a shared spin–orbit shift and, unless the value is vertical, zero-point energy. A member may never have been made. Each ion has the lowest form that any start reached. Other isomers weren't searched for, and may lie lower. The check that follows covers only the members that are marked as within it. On 34 measured adiabatic ionisation energies of main-group molecules (mostly small hydrides, halides and alkyls, and none of Ga, In, Sn or Zn), ωB97M-V is off by a mean of 0.16 eV (1.6%), which passes the limit of 3% that was set beforehand, as do its trends."], "members": [{"member": "ZnH2", "ωB97M-V": 10.63, "PBE0-D3(BJ)": 10.42, "r²SCAN-D4": 10.46, "B2GP-PLYP-D3(BJ)": 10.5, "CCSD(T)": 10.62}, {"member": "Zn(NHMe)2", "ωB97M-V": 7.93, "PBE0-D3(BJ)": 7.51, "r²SCAN-D4": 7.27, "B2GP-PLYP-D3(BJ)": 7.9, "CCSD(T)": 7.95}], "agreement": {"margin": 0.05, "all methods": {"on_each_member's_sign": {"agree": 2, "disagree": 0}, "on_each_pair's_order": {"agree": 1, "disagree": 0}}, "PBE0-D3(BJ) against ωB97M-V": {"on_each_member's_sign": {"agree": 2, "disagree": 0}, "on_each_pair's_order": {"agree": 1, "disagree": 0}, "mean_difference": -0.315, "mean_absolute_difference_as_percent_of_the_mean_size": 3.4, "mean_absolute_difference_in_changes_between_members_as_percent_of_their_mean_size": 7.8}, "r²SCAN-D4 against ωB97M-V": {"on_each_member's_sign": {"agree": 2, "disagree": 0}, "on_each_pair's_order": {"agree": 1, "disagree": 0}, "mean_difference": -0.415, "mean_absolute_difference_as_percent_of_the_mean_size": 4.5, "mean_absolute_difference_in_changes_between_members_as_percent_of_their_mean_size": 18.1}, "B2GP-PLYP-D3(BJ) against ωB97M-V": {"on_each_member's_sign": {"agree": 2, "disagree": 0}, "on_each_pair's_order": {"agree": 1, "disagree": 0}, "mean_difference": -0.08, "mean_absolute_difference_as_percent_of_the_mean_size": 0.9, "mean_absolute_difference_in_changes_between_members_as_percent_of_their_mean_size": 3.7}, "CCSD(T) against ωB97M-V": {"on_each_member's_sign": {"agree": 2, "disagree": 0}, "on_each_pair's_order": {"agree": 1, "disagree": 0}, "mean_difference": 0.005, "mean_absolute_difference_as_percent_of_the_mean_size": 0.2, "mean_absolute_difference_in_changes_between_members_as_percent_of_their_mean_size": 1.1}}}, {"quantity": "the peak of the total cross section for ionisation by electrons, in Å²", "methods_and_checks": ["The binary-encounter-Bethe (BEB) model, on PySCF's Hartree–Fock orbitals with its threshold moved to DFT's ionisation energy, or on G₀W₀'s levels from ωB97X-D3(BJ). Both have core potentials beyond Ne. On 13 measured peak cross sections of main-group molecules (etchants, CO2 and halides of Si, Ga, Ge and Sn), BEB on Hartree–Fock's levels is off by a mean of 1.54 Å² (20.6%), and it misses the limits that were set beforehand (20% in values, 50% in their differences, and 85% of those with the right sign). On those 13, BEB on G₀W₀'s levels is off by 22.7%, and misses the limits too. On 7 more (alcohols, oxides of nitrogen and C2H2), which are too few to judge, the two are off by 12.5% and 20.6%, or 16.1% and 19.5% with a rough value for SiMe4."], "members": [{"member": "ZnH2", "BEB on Hartree–Fock's levels": 3.86, "BEB on G₀W₀'s levels": 4.09}, {"member": "Zn(NHMe)2", "BEB on Hartree–Fock's levels": 13.7, "BEB on G₀W₀'s levels": 14.4}], "agreement": {"BEB on G₀W₀'s levels against BEB on Hartree–Fock's levels": {"on_each_member's_sign": {"agree": 2, "disagree": 0}, "on_each_pair's_order": {"agree": 1, "disagree": 0}, "mean_difference": 0.465, "mean_absolute_difference_as_percent_of_the_mean_size": 5.3, "mean_absolute_difference_in_changes_between_members_as_percent_of_their_mean_size": 4.8}}}, {"quantity": "the mean static electronic polarisability, in Å³", "methods_and_checks": ["ωB97M-V without its VV10 term, in PySCF, with all electrons in x2c-TZVPPall and diffuse functions. The polarisability is the electronic part alone, from the dipole in small static fields. The check that follows covers only the members that are marked as within it. On 16 measured polarisabilities (of hydrides, halides, three metallocenes and OsO4), ωB97M-V is off by a mean of 0.31 Å³ (3.6%), which passes the limit of 6% that was set beforehand, as do its trends."], "members": [{"member": "ZnH2", "ωB97M-V": 4.28}, {"member": "Zn(NHMe)2", "ωB97M-V": 10.4}]}]}